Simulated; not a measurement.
{"formula": "Li2(UO2)3(P2O7)2", "space_group": "P-1", "property": "Bader charges", "method": {"name": "r²SCAN, with Bader's analysis of the density", "program": "our DFT code", "known_error": "In our tests on over 100 crystals, our DFT code's and VASP's mean charges of an element differed by 0.01 e in the median, and by about 0.3 e at most, in perchlorates, where our DFT code's match a calculation with all the electrons."}, "notes": ["Sites are numbered by element in the order of the structure's list, and are given only where an element's atoms differ by 0.05 e or more.", "A Bader charge is not an oxidation state: in a salt it's usually smaller, and in an alloy it also counts how the atoms share the space.", "Our own script averages the atoms' charges, and gives any maximum of the density on a bond between two like atoms of a non-metal or metalloid to those atoms.", "The values leave out spin–orbit coupling.", "The remaining notes are on the crystal's structure and ground state.", "Where empty 5f levels set the gap, that in r²SCAN can be far narrower than a hybrid functional's, and we haven't tested it against measurement.", "With spin–orbit coupling a gap in r²SCAN is usually too narrow, so it needn't be nearer the real one than the gap without."], "structure": {"cell": {"a": 5.339, "b": 6.741, "c": 12.587, "alpha": 95.19, "beta": 99.17, "gamma": 110.84}, "sites": [["Li", "2i", 0.3853, 0.4304, 0.1888], ["U", "1a", 0, 0, 0], ["U", "2i", 0.1165, 0.6549, 0.3689], ["P", "2i", 0.0087, 0.1692, 0.3567], ["P", "2i", 0.4792, 0.0776, 0.8142], ["O", "2i", 0.0145, 0.3112, 0.4598], ["O", "2i", 0.0623, 0.2754, 0.0468], ["O", "2i", 0.1125, 0.992, 0.3726], ["O", "2i", 0.1537, 0.3271, 0.2869], ["O", "2i", 0.2266, 0.4509, 0.7104], ["O", "2i", 0.2831, 0.1201, 0.8795], ["O", "2i", 0.3094, 0.9365, 0.6991], ["O", "2i", 0.3194, 0.7176, 0.2122], ["O", "2i", 0.3769, 0.0586, 0.1324], ["O", "2i", 0.4534, 0.7471, 0.445]], "relaxed_in": "r²SCAN", "starting_structure": "a calculated one from the Materials Project"}, "values": {"mean_charges_e": {"Li": 0.92, "U": 3.13, "P": 3.89, "O": -1.34}, "charges_of_unlike_sites_e": {"O1": -1.49, "O2": -0.94, "O3": -1.49, "O4": -1.52, "O5": -0.97, "O6": -1.5, "O7": -1.61, "O8": -1.52, "O9": -1.5, "O10": -0.86}, "mean_basin_volumes_Å3": {"Li": 3.5, "U": 14.9, "P": 2.8, "O": 16.6}}, "ground_state": {"method": "r²SCAN", "program": "our DFT code", "energy_above_hull_meV_per_atom": 0, "magnetic_order": "none"}, "notes_on_the_results": {"notes": ["The basins leave out 4% of the cell, where the density is under 0.001 electrons per bohr³."]}, "run_times": {"this_property": ["Our DFT code, r²SCAN single point with Bader charges (29 atoms, 112 k-points): 28 s on 16 vCPUs (AMD EPYC)."]}}